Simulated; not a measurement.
{"formula": "Cs2HgBr4", "space_group": "P2_1/c", "property": "spin–orbit splittings at the band edges", "method": {"name": "r²SCAN with spin–orbit coupling", "program": "dft", "known_error": "In our tests on 11 semiconductors with no atom heavier than tellurium, r²SCAN's split-off energies were typically 5% under the measured ones (in Carrier and Wei, arXiv:cond-mat/0403409), while its gaps are usually too narrow, and its spin splittings have had only one test against measurement (Sakano et al., arXiv:1205.3005)."}, "notes": ["The bands, and so the gap, were made self-consistent with spin–orbit coupling, with no atom moved.", "The crystal has an inversion, which with time reversal keeps every level twofold, so no band's spins are split.", "The remaining notes are on the crystal's structure and ground state.", "The gap of a halide in r²SCAN+rVV10 is typically 25 to 35% too narrow, by our tests."], "values": {"r²SCAN_gap_without_the_coupling_eV": 2.95, "r²SCAN_gap_with_the_coupling_eV": 2.87, "valence_top_at": "Γ", "conduction_bottom_at": "Γ", "valence_spin_splitting_meV": 0, "valence_spin_splitting_coefficient_α_eV_Å": 0, "conduction_spin_splitting_meV": 0, "conduction_spin_splitting_coefficient_α_eV_Å": 0}, "structure": {"cell": {"a": 7.7, "b": 10.196, "c": 15.777, "beta": 117.7}, "sites": [["Cs", "4e", 0.055, 0.0087, 0.3284], ["Cs", "4e", 0.3788, 0.1081, 0.1105], ["Hg", "4e", 0.3313, 0.7153, 0.0723], ["Br", "4e", 0.1145, 0.6632, 0.4094], ["Br", "4e", 0.2236, 0.6927, 0.6979], ["Br", "4e", 0.3162, 0.1832, 0.8691], ["Br", "4e", 0.3269, 0.0386, 0.5851]], "relaxed_in": "r²SCAN+rVV10", "starting_structure": "a measured one from the Crystallography Open Database"}, "ground_state": {"method": "r²SCAN+rVV10", "program": "dft", "energy_above_hull_meV_per_atom": 3, "magnetic_order": "none"}, "notes_on_the_results": {"notes": ["Without the coupling, neither edge is a threefold level that lies clear of the other bands, so no split-off energy is given."]}, "run_times": {"this_property": ["r²SCAN single point (28 atoms, 12 k-points): 27 s on 4 vCPUs (AMD EPYC).", "r²SCAN single point (28 atoms, 40 k-points): 22 s on 16 vCPUs (AMD EPYC).", "r²SCAN single point with band energies, 2 runs (28 atoms, 12 k-points): 12 s (bands at 5 k-points) and 29 s (bands at 34 k-points) on 16 vCPUs (AMD EPYC).", "r²SCAN+SOC single point with band energies (28 atoms, 12 k-points, with a search for the band edges over many further k-points): 40 s on 16 vCPUs (AMD EPYC).", "Together these used 29 vCPU-minutes."]}}